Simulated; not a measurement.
{"formula": "YbCd3O4", "space_group": "Cmmm", "property": "Bader charges", "method": {"name": "r²SCAN, with Bader's analysis of the density", "program": "our DFT code", "known_error": "In our tests on over 100 crystals, our DFT code's and VASP's mean charges of an element differed by 0.01 e in the median, and by about 0.3 e at most, in perchlorates, where our DFT code's match a calculation with all the electrons."}, "notes": ["A Bader charge is not an oxidation state: in a salt it's usually smaller, and in an alloy it also counts how the atoms share the space.", "Our own script averages the atoms' charges, and gives any maximum of the density on a bond between two like atoms of a non-metal or metalloid to those atoms.", "Electrons between the atoms, as in an electride, count as an atom's unless the density has a maximum there.", "The values leave out spin–orbit coupling.", "The remaining notes are on the crystal's structure and ground state.", "r²SCAN binds trivalent Yb too weakly, by about 0.6 eV for each Yb atom beyond its usual error, and divalent YbCl₂ by 0.4, in our tests against measurement. It also puts Yb's filled 4f levels too high, which narrows the gap of a compound of divalent Yb or closes it.", "r²SCAN can give a metal moments that are too large, or that the real one lacks, and can choose the wrong order."], "caution": "The crystal's structure or ground state is in some doubt; see the notes after the results.", "values": {"mean_charges_e": {"Yb": 1.8, "Cd": 1.16, "O": -1.32}, "mean_basin_volumes_Å3": {"Yb": 13.1, "Cd": 14.7, "O": 12.7}}, "structure": {"cell": {"a": 6.705, "b": 9.497, "c": 3.388}, "sites": [["Yb", "2a", 0, 0, 0], ["Cd", "2b", 0.5, 0, 0], ["Cd", "4f", 0.25, 0.25, 0.5], ["O", "4h", 0.2407, 0, 0.5], ["O", "4i", 0, 0.2495, 0]], "relaxed_in": "r²SCAN", "starting_structure": "a calculated one from the Open Quantum Materials Database"}, "ground_state": {"method": "r²SCAN", "program": "our DFT code", "energy_above_hull_meV_per_atom": 83, "magnetic_order": "ferromagnetic", "kind_of_order_is_decided_in_this_method": false}, "notes_on_the_results": {"notes": ["The remaining notes are on the crystal's structure and ground state.", "The magnetic order is undecided, since the lowest states are too close to rank with confidence.", "With an open 4f shell on Yb, the crystal may really have a gap: in our tests r²SCAN left none in NaYbS₂, to which HSE06 gave 2.2 eV."]}, "run_times": {"this_property": ["Our DFT code, r²SCAN single point with Bader charges (8 atoms, 864 k-points, spin-polarised): 57 s on 16 vCPUs (Intel Xeon)."]}}